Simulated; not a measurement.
{"formula": "Ni2MnIn", "space_group": "Fm-3m", "property": "surface energy and work function", "of": {"face": "(1 1 1)", "terminations": ["half a plane of Ni, with Mn at 0.87 Å beneath it as cut", "half a plane of Ni, with In at 0.87 Å beneath it as cut"]}, "method": {"name": "r²SCAN on a slab", "program": "dft", "known_error": "In our r²SCAN tests on four faces of Fe and Ni, work functions were 0.25 to 1.0 eV too low, and Fe's mean surface energy matched measurement; other magnets' are untested."}, "notes": ["The slab was started in the crystal's magnetic order, and no other was tried at the face.", "The surface stress is rough: in our test on one face of a metal, it went from 0.8 to 1.9 N/m with the mesh and the thickness.", "The moments are sizes, for each element's outermost atoms, however deep those lie. Each is within a sphere whose radius is about 0.4 of its atom's shortest bond, so a change in that bond at the face changes the value by that alone.", "The cut leaves half of one plane on each side, and a face that ends in a whole plane can have very different values.", "The cut breaks 19.1 Mn–In (3.01 Å), 19.1 Ni–In (2.61 Å), 19.1 Ni–Mn (2.61 Å) and 19.1 Ni–Ni (3.01 Å) bonds per nm², for the two new faces together.", "The slab's two sides differ, so its energy and stress are their means, and any pair of numbers is in the order of the terminations.", "The slab is bare and stoichiometric. A learned potential (PET-OMat) chose its cut and starting positions, from which r²SCAN relaxed it, with its middle held. A reconstruction may have been missed, and no other thickness was tried.", "The remaining notes are on the crystal's structure and ground state.", "r²SCAN can give a metal moments that are too large, or that the real one lacks, and can choose the wrong order."], "caution": "The crystal's structure or ground state is in some doubt; see the notes after the results.", "structure": {"cell": {"a": 6.027}, "sites": [["Ni", "8c", 0.25, 0.25, 0.25], ["Mn", "4a", 0, 0, 0], ["In", "4b", 0.5, 0.5, 0.5]], "relaxed_in": "r²SCAN", "starting_structure": "a measured one from the Crystallography Open Database", "slab": {"atoms": 24, "thickness_A": 10.4, "surface_cell": {"a": 4.26, "b": 7.38, "gamma": 90.0}}}, "values": {"mean_surface_energy_J_per_m2": 1.77, "work_function_eV": [4.22, 4.34], "mean_tensile_surface_stress_averaged_over_directions_N_per_m": 2.2, "outer_atoms_move_out_from_slab_middle_A": [{"Ni": -0.26}, {"Ni": -0.42}], "moment_within_spheres_of_topmost_atoms_μB": [{"Ni": 0.5, "Mn": 4.02}, {"Ni": 0.38, "Mn": {"least": 3.56, "greatest": 3.9}}], "their_moment_within_spheres_in_the_crystal_μB": [{"Ni": 0.52, "Mn": 3.85}, {"Ni": 0.52, "Mn": 3.85}]}, "ground_state": {"method": "r²SCAN", "program": "dft", "energy_above_hull_meV_per_atom": 49, "magnetic_order": "ferromagnetic"}, "notes_on_the_results": {"notes": ["Another cut of this face gives 1.74 J/m², as the mean of its two sides.", "Another cut of this face gives 1.79 J/m².", "The remaining notes are on the crystal's structure and ground state.", "Another structure of this formula, one built by analogy with a form of Ni₂MnGa, in space group I4/mmm, lies 5 meV per atom below the crystal."]}, "run_times": {"this_property": ["The learned potential PET-OMat, first guess at the structure, which DFT may not use (4 atoms): 15 s on 4 vCPUs (AMD EPYC).", "The learned potential PET-OMat, screening and relaxations of candidate slabs, 3 runs (at most 96 atoms): from 32 s (1 face) to 65 s (8 faces) on 16 vCPUs, summing to 2.1 min.", "r²SCAN relaxation in a fixed cell, 6 runs (spin-polarised, cell with vacuum): from 17 s (12 atoms, 81 k-points, 4 steps) to 96 s (24 atoms, 45 k-points, 4 steps) on 16 vCPUs (AMD EPYC), summing to 5.1 min.", "r²SCAN single point, 8 runs (spin-polarised): from 19 s (12 atoms, 169 k-points, cell with vacuum) to 2.1 min (24 atoms, 104 k-points, cell with vacuum) on 16 vCPUs (AMD EPYC), summing to 8.1 min.", "r²SCAN single point, 3 runs (4 atoms, spin-polarised): from 66 s (3,211 k-points) to 2.5 min (3,627 k-points) on 4 vCPUs (AMD EPYC), summing to 4.9 min.", "Together these used 4.4 vCPU-hours.", "These runs were for 6 cuts of its faces together."]}}